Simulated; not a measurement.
{"formula": "CaHCl3", "space_group": "P2_1/c", "property": "effective masses", "method": {"name": "r²SCAN+rVV10 without spin–orbit coupling or phonons, as the bare bands' conductivity masses, averaged over each edge's carriers at 300 K", "program": "The DFT code and BoltzTraP2 26.3.1"}, "notes": ["A carrier's mass is the harmonic mean over directions.", "The distance to the next band is the least at one k-point, among the states within 0.1 eV of the edge.", "Coordinates of k are in the reciprocal axes of the conventional cell.", "The remaining notes are on the crystal's structure and ground state.", "The gap of a halide in r²SCAN+rVV10 is typically 25 to 35% too narrow, by our tests."], "caution": "Some of these results are doubtful; see the notes after them.", "structure": {"cell": {"a": 6.486, "b": 7.093, "c": 10.36, "beta": 117.97}, "sites": [["Ca", "4e", 0.1515, 0.1355, 0.2099], ["H", "4e", 0.3085, 0.5524, 0.0855], ["Cl", "4e", 0.122, 0.1659, 0.9341], ["Cl", "4e", 0.2486, 0.6446, 0.9256], ["Cl", "4e", 0.3974, 0.0107, 0.7377]], "relaxed_in": "r²SCAN+rVV10", "starting_structure": "a calculated one from the Alexandria database"}, "values": {"electron_mass_mₑ": 6.7, "electron_masses_by_direction_mₑ": {"at 6° from the normal to the bc plane": 6.2, "at 6° from c": 6.7, "along b": 7.4}, "electron_density_of_states_mass_mₑ": 13, "effective_density_of_conduction_states_at_300_K_per_cm3": 1.2e+21, "conduction_bottom_at": "near k = (0.27, 0, −0.67)", "distance_to_the_next_conduction_band_eV": 0.0, "hole_mass_mₑ": 3.2, "hole_masses_by_direction_mₑ": {"at 5° from the normal to the ab plane": 2.2, "along b": 3.5, "at 5° from a": 5.2}, "hole_density_of_states_mass_mₑ": 4.5, "effective_density_of_valence_states_at_300_K_per_cm3": 2.4e+20, "valence_top_at": "near k = (0.21, 0, −0.2)", "distance_to_the_next_valence_band_eV": 0.03}, "ground_state": {"method": "r²SCAN+rVV10", "program": "dft", "energy_above_hull_meV_per_atom": 37, "magnetic_order": "none"}, "notes_on_the_results": {"notes": ["HSE06 puts the conduction bottom at Γ, so the electrons' masses may differ from these.", "HSE06 puts the valence top at Γ, so the holes' masses may differ from these.", "The remaining notes are on the crystal's structure and ground state.", "The crystal's relaxation moved far from the starting structure.", "The crystal's strongest bonds, judged by their lengths, formed layers before its relaxation, and now form a three-dimensional network."], "on_the_method": {"known_error": "We have no test on bands as narrow as its electrons' and holes', whose masses depend strongly on the functional, and whose real carriers often hop as small polarons."}}, "run_times": {"this_property": ["r²SCAN+rVV10 single point with band energies, 6 runs (20 atoms, 24 k-points): from 7 s (bands at 44 k-points) to 27 s (bands at 281 k-points) on 16 vCPUs (Intel Xeon), summing to 1.8 min.", "r²SCAN+rVV10 single point with band energies (20 atoms, 24 k-points, bands at 2 k-points): 13 s on 4 vCPUs (Intel Xeon).", "BoltzTraP2, band interpolation and Boltzmann transport (20 atoms, 14 bands, 636 irreducible k-points): 22 s on 4 vCPUs (Intel Xeon).", "Together these used 32 vCPU-minutes."]}}